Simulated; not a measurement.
{"step": "Al(C2H5)Cl2* → Al(C2H5)Cl* + Cl*", "face": "D0₂₃-ZrAl₃(110)", "about": "Part of a network of reactions for the thermal atomic layer deposition of ZrAl3 on itself. The slab was cut from the crystal at rev-vdW-DF2's lattice (a = 4.007, c = 17.296 Å), and is 8.6 Å thick, with its lowest 57% of atoms held and Al outermost. In rev-vdW-DF2 it had the lowest surface energy of 26 endings of 5 low-index faces that aren't polar, each in its smallest cell, at chemical potentials midway between those of the film's equilibria with its two neighbouring solids. In rev-vdW-DF2's tests of this slab with Cl, CO and an adatom, a finer k-mesh than the energies' moved an energy of adsorption by up to 0.03 eV (1.9%), a wider cell (where the site was the same) by 0.01 eV (0.7%), and more held layers by 0.05 eV (3.6%), where the percentages are of those energies' mean size. The film is taken to be this form of the crystal, though it may grow in another, or be amorphous.", "method": "Plane-wave PAW DFT in our DFT code. rev-vdW-DF2 made the structures and vibrations, from starts that learned potentials proposed, and r²SCAN+rVV10, optB88-vdW and RPBE are single points on those structures. optB88-vdW is close kin to rev-vdW-DF2, so their agreement shows little, and RPBE has no dispersion, so it binds large fragments too weakly. A star marks what is adsorbed. Each fragment is alone in its cell on a clean face, where a film that grows is crowded and rough. Energies are electronic, with no zero-point energy unless they say so. The slab is Al66Zr18, with its lowest 48 atoms held, in a cell of 1.47 nm² by 27.5 Å, with a dipole correction. Its k-mesh is 2×2 shifted for structures and 3×3 shifted for energies, which are extrapolated from a Gaussian smearing of 0.2 eV. Each energy had a search for lower electronic states. rev-vdW-DF2's also tested for a magnet, and the other methods have spin only where it found one. Wavenumbers are with the slab held still, so by the reduced mass the stretch of a bond to one of its atoms is too low, by up to about half where that atom is much the lighter. Reactants and products are each at their lowest found, and apart, from runs that aren't among those timed here. Free molecules and solids were relaxed in rev-vdW-DF2 too, in cells and meshes of their own, and each method has one cutoff for them and the slab. Atoms count as bonded within 1.22 times the sum of their covalent radii plus 0.1 Å, and hollows of different stacking aren't told apart.", "search": "The learned potential PET-MAD began 18 scans and 40 guesses with the bonds half made, and refined the lowest, which it also tried at 24 other places. Another learned potential climbed from 32 copies of the lowest tops. DFT tried 3 of the lowest paths, and a lower one may exist. Moves between sites and conformers are taken to be faster than the step. One calculator jumped between all these structures, which is the likely cause of any warning on its trajectory's energy.", "known_errors": ["Against 15 barriers of small molecules on Ru, Rh, Ir and NiAl, derived from measurements (three are those of functionals that match molecular beams, one of them RPBE), the mean absolute error was 0.41 eV (46% of the mean size) in rev-vdW-DF2, 0.50 (55%) in r²SCAN+rVV10, 0.35 (39%) in optB88-vdW and 0.16 (18%) in RPBE. On average rev-vdW-DF2 put the 7 from the gas 0.56 eV (77%) too low, the 5 splittings on the surface 0.29 eV (31%) too low and the 3 recombinations 0.28 eV (22%) too high. In rev-vdW-DF2, 29 differences between them of over 0.2 eV (0.87 on average) were 58% off, and 86% had the right sign. So rev-vdW-DF2 missed our pass mark (0.2 eV and 25%, with differences under 50% off and 85% right in sign). RPBE met it. Trends between faces are barely tested. No measured case had a halogen, a precursor or a large ligand, or was on Mo or a silicide.", "In all 26 whole reactions that were checked against tabulated enthalpies (of metal halides, carbonyls and RuO₄), all four methods put the way from the gaseous precursor to the film too far uphill, by a mean 1.6 to 1.9 eV a molecule (47% to 57% of the mean size). Their spread doesn't show this error, and how it's shared among the steps is unknown.", "A random 162 steps were searched again on PET-MAD alone, about three times as hard and from another seed. In rev-vdW-DF2 its top was over 0.1 eV lower (about 14% of a typical barrier) in 24, and that much higher in 11. Only 10 of the lower ones were converged saddles that lead to the products, and those were at most 0.5 eV lower.", "As a test of the program alone, VASP made r²SCAN+rVV10 single points on the same structures for 1099 steps of smaller fragments without spin. Its barriers differed from our DFT code's by a mean 0.004 eV (0.6% of their mean size), and by at most 0.03."], "outcome": "The top is a saddle that was converged on DFT's forces, with a negative curvature along its mode. DFT relaxations from its two sides gave the structures before and after it. Those could stop at 0.05 eV/Å, so either may be a shelf and no true minimum.", "top_above_the_reactants_eV": {"rev-vdW-DF2": 0.12, "r²SCAN+rVV10": 0.16, "optB88-vdW": 0.13, "RPBE": 0.09, "range": "0.07 eV, 56% of their mean size (0.04 eV without RPBE)"}, "top_above_the_free_molecule_eV": {"rev-vdW-DF2": -1.89, "r²SCAN+rVV10": -1.96, "optB88-vdW": -1.88, "RPBE": -0.96, "range": "1.00 eV, 60% of their mean size (0.08 eV without RPBE)", "signs": "agree"}, "reaction_energy_eV": {"rev-vdW-DF2": 0.01, "r²SCAN+rVV10": 0.02, "optB88-vdW": 0.04, "RPBE": -0.11, "range": "0.15 eV, of values near zero (0.03 eV without RPBE)", "signs": "differ, but only by RPBE's"}, "rates": {"about": "By transition-state theory, at kT/h over the highest in free energy of the top and the two sides, with no tunnelling, diffusion or count of equivalent paths. Where two fragments meet, a constant is per site, and is to be multiplied by both coverages. The adsorbate's atoms vibrate harmonically on a rigid slab, with imaginary modes and those under 50 cm⁻¹ raised to that, which understates the entropy of what is loosely bound.", "°C": [200, 300, 400], "forward": {"rev-vdW-DF2_zero_point_change_to_the_top_eV": -0.01, "rev-vdW-DF2_prefactor_over_the_top_at_300_°C_per_s": "5.7e+12", "log10_rate_constant_per_s": {"rev-vdW-DF2": [11.6, 11.8, 12.0], "r²SCAN+rVV10": [11.2, 11.5, 11.7], "optB88-vdW": [11.5, 11.7, 11.9], "RPBE": [11.9, 12.1, 12.2], "range": [0.7, 0.6, 0.5], "range_without_RPBE": [0.4, 0.3, 0.3]}}, "backward": {"rev-vdW-DF2_zero_point_change_to_the_top_eV": 0.0, "rev-vdW-DF2_prefactor_over_the_top_at_300_°C_per_s": "2.2e+12", "log10_rate_constant_per_s": {"rev-vdW-DF2": [11.2, 11.4, 11.6], "r²SCAN+rVV10": [10.9, 11.2, 11.4], "optB88-vdW": [11.5, 11.6, 11.7], "RPBE": [10.3, 10.6, 10.9], "range": [1.2, 1.0, 0.8], "range_without_RPBE": [0.6, 0.4, 0.3]}}, "from_the_gas": {"about": "Of an ideal gas that is trapped at every collision, and then either leaves or takes this step, on 15 sites a nm².", "collisions_per_site_and_s_at_10_Pa": [7200.0, 6500.0, 6000.0], "log10_chance_per_collision": {"rev-vdW-DF2": [0.0, 0.0, 0.0], "r²SCAN+rVV10": [0.0, 0.0, 0.0], "optB88-vdW": [0.0, 0.0, 0.0], "RPBE": [0.0, 0.0, 0.0], "range": [0.0, 0.0, 0.0], "range_without_RPBE": [0.0, 0.0, 0.0]}}}, "in_rev-vdW-DF2": {"apart": {"Al(C2H5)Cl2*": "Al to 3 Al and 1 Zr; Cl to 1 Al (×2)", "Al(C2H5)Cl*": "Al to 4 Al and 1 Zr; Cl to 1 Al", "Cl*": "Cl to 2 Al"}, "along_the_path": {"before": {"eV_against_the_top_on_the_structures_mesh": -0.11, "parting_Al1–Cl10_Å": 2.46, "bonded": "Al to 4 Al and 1 Zr; Cl to 1 Al (×2)"}, "top": {"eV_against_the_top_on_the_structures_mesh": 0.0, "parting_Al1–Cl10_Å": 3.14, "bonded": "Al to 4 Al and 1 Zr; Cl to 1 Al (×2)"}, "after": {"eV_against_the_top_on_the_structures_mesh": -0.12, "parting_Al1–Cl10_Å": 3.82, "bonded": "Al to 4 Al and 1 Zr; Cl to 1 Al; Cl to 2 Al"}}, "at_the_top": {"bonds_to_the_slab_Å": {"Al1–Zr(s)": [2.82], "Al1–Al(s)": [2.96, 2.98, 3.01, 3.07], "Cl9–Al(s)": [2.38], "Cl10–Al(s)": [2.25]}, "own_bonds_Å": {"Al1–C2": 1.98, "C2–C5": 1.54, "Al1–Cl9": 2.36}, "bader_charge_e": -1.29, "bader_charges_e": {"Al1": 1.13, "C2": -0.66, "C5": 0.03, "Cl9": -0.88, "Cl10": -0.83}, "work_function_eV": {"clean": 4.21, "with_it": 4.47}, "d_band_centre_of_the_bonded_atoms_when_clean_eV": 1.24, "largest_move_of_a_slab_atom_Å": 0.15, "wavenumbers_cm-1": "68i 49 60 61 69 88 99 141 167 196 232 253 265 301 574 605 893 930 973 1163 1204 1358 1386 1435 1452 2903 2905 2947 2964 2974", "structure_Å": "Al1 0.00 0.00 1.35; C2 -1.07 -0.40 2.97; H3 -0.48 -0.07 3.84; H4 -1.97 0.23 2.97; C5 -1.46 -1.88 3.10; H6 -0.58 -2.53 3.15; H7 -2.05 -2.07 4.01; H8 -2.07 -2.21 2.24; Cl9 2.21 -0.19 2.17; Cl10 0.08 3.03 2.15; Zr(s) -0.13 0.15 -1.47; Al(s) -0.69 2.58 0.08; Al(s) -2.67 0.62 -0.03; Al(s) 2.54 -0.36 -0.18; Al(s) 0.44 -2.46 -0.33"}}, "notes": ["No barrier was sought between the gas and its adsorbed state."], "run_times": ["a search for a fragment's poses with the learned potential PET-MAD (94 atoms): 876 s on 16 vCPUs (Intel Xeon).", "a search for a step's saddles with the learned potential PET-MAD (94 atoms): 455 s on 16 vCPUs (AMD EPYC).", "rev-vdW-DF2 search for a saddle and its ends in our DFT code, with the learned potential PET-MAD choosing the steps (94 atoms): 899 s on 16 vCPUs (Intel Xeon).", "rev-vdW-DF2 relaxation of a slab in our DFT code (84 atoms): 34 s on 16 vCPUs (Intel Xeon).", "rev-vdW-DF2 single point on a slab in our DFT code, with a search for lower electronic states, 3 runs (84 to 94 atoms): 20 to 527 s each on 16 vCPUs (AMD EPYC, Intel Xeon).", "r²SCAN+rVV10 single point on a slab in our DFT code, with a search for lower electronic states, 2 runs (84 to 94 atoms): 112 to 169 s each on 16 vCPUs (AMD EPYC, Intel Xeon).", "optB88-vdW single point on a slab in our DFT code, with a search for lower electronic states, 2 runs (84 to 94 atoms): 71 to 73 s each on 16 vCPUs (AMD EPYC).", "RPBE single point on a slab in our DFT code, with a search for lower electronic states, 2 runs (84 to 94 atoms): 30 to 71 s each on 16 vCPUs (AMD EPYC).", "searches for saddles and their ends with a learned potential, and not DFT (94 atoms): 26 s on one shared H100.", "rev-vdW-DF2 force constants of an adsorbate by finite differences in our DFT code, 2 runs (94 atoms): 378 to 1,268 s each on 16 vCPUs (AMD EPYC, Intel Xeon)."]}